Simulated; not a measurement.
{"formula": "C18H11ClN2S", "space_group": "P-1", "property": "electric field gradients and quadrupole couplings", "method": {"name": "r²SCAN+rVV10", "program": "dft", "known_error": "In our tests on 74 crystals, 83 quadrupole couplings of various elements lay typically 10% from the measured ones, and within 25% four times in five, though small ones can be far off."}, "notes": ["The gradients are for atoms at rest. Vzz is the tensor's principal value of largest size. A coupling is the size of eQVzz/h, for the isotope's tabulated quadrupole moment Q (Stone, IAEA, INDC(NDS)-0833, 2021). A site's number counts its element's sites in the structure's order.", "Our tests had no ²H, and no ¹⁴N in a molecule. Where water or a CH₃, NH₃ or NH₄ group turns, a measured coupling is an average, and can be far smaller.", "The remaining notes are on the crystal's structure and ground state.", "In a crystal of molecules, the gap in r²SCAN+rVV10 was typically 35 to 45% narrower than by G₀W₀ in our tests."], "caution": "Some of these results are doubtful; see the notes after them.", "values": {"sites": {"C1": {"Vzz_1e21_V_per_m2": 3.03, "asymmetry": 0.13}, "C2": {"Vzz_1e21_V_per_m2": 3.29, "asymmetry": 0.16}, "C3": {"Vzz_1e21_V_per_m2": -2.68, "asymmetry": 0.2}, "C4": {"Vzz_1e21_V_per_m2": 2.66, "asymmetry": 0.23}, "C5": {"Vzz_1e21_V_per_m2": 3.02, "asymmetry": 0.09}, "C6": {"Vzz_1e21_V_per_m2": -3.66, "asymmetry": 0.68}, "C7": {"Vzz_1e21_V_per_m2": 2.66, "asymmetry": 0.25}, "C8": {"Vzz_1e21_V_per_m2": 2.89, "asymmetry": 0.11}, "C9": {"Vzz_1e21_V_per_m2": 3.15, "asymmetry": 0.02}, "C10": {"Vzz_1e21_V_per_m2": 2.87, "asymmetry": 0.09}, "C11": {"Vzz_1e21_V_per_m2": 2.19, "asymmetry": 0.58}, "C12": {"Vzz_1e21_V_per_m2": 3.53, "asymmetry": 0.65}, "C13": {"Vzz_1e21_V_per_m2": 2.99, "asymmetry": 0.19}, "C14": {"Vzz_1e21_V_per_m2": 2.05, "asymmetry": 0.68}, "C15": {"Vzz_1e21_V_per_m2": -3.44, "asymmetry": 0.05}, "C16": {"Vzz_1e21_V_per_m2": 2.42, "asymmetry": 0.2}, "C17": {"Vzz_1e21_V_per_m2": 3.45, "asymmetry": 0.28}, "C18": {"Vzz_1e21_V_per_m2": -1.24, "asymmetry": 0.64}, "H1": {"Vzz_1e21_V_per_m2": 2.83, "asymmetry": 0.06, "isotope": "2H", "quadrupole_coupling_size_MHz": 0.195, "highest_NQR_line_MHz": 0.149}, "H2": {"Vzz_1e21_V_per_m2": 2.86, "asymmetry": 0.06, "isotope": "2H", "quadrupole_coupling_size_MHz": 0.197, "highest_NQR_line_MHz": 0.151}, "H3": {"Vzz_1e21_V_per_m2": 2.86, "asymmetry": 0.07, "isotope": "2H", "quadrupole_coupling_size_MHz": 0.198, "highest_NQR_line_MHz": 0.152}, "H4": {"Vzz_1e21_V_per_m2": 2.86, "asymmetry": 0.06, "isotope": "2H", "quadrupole_coupling_size_MHz": 0.198, "highest_NQR_line_MHz": 0.151}, "H5": {"Vzz_1e21_V_per_m2": 2.66, "asymmetry": 0.06, "isotope": "2H", "quadrupole_coupling_size_MHz": 0.184, "highest_NQR_line_MHz": 0.141}, "H6": {"Vzz_1e21_V_per_m2": 2.88, "asymmetry": 0.07, "isotope": "2H", "quadrupole_coupling_size_MHz": 0.199, "highest_NQR_line_MHz": 0.153}, "H7": {"Vzz_1e21_V_per_m2": 2.87, "asymmetry": 0.06, "isotope": "2H", "quadrupole_coupling_size_MHz": 0.198, "highest_NQR_line_MHz": 0.152}, "H8": {"Vzz_1e21_V_per_m2": 2.88, "asymmetry": 0.05, "isotope": "2H", "quadrupole_coupling_size_MHz": 0.199, "highest_NQR_line_MHz": 0.152}, "H9": {"Vzz_1e21_V_per_m2": 2.85, "asymmetry": 0.07, "isotope": "2H", "quadrupole_coupling_size_MHz": 0.197, "highest_NQR_line_MHz": 0.151}, "H10": {"Vzz_1e21_V_per_m2": 2.89, "asymmetry": 0.05, "isotope": "2H", "quadrupole_coupling_size_MHz": 0.2, "highest_NQR_line_MHz": 0.152}, "H11": {"Vzz_1e21_V_per_m2": 2.9, "asymmetry": 0.07, "isotope": "2H", "quadrupole_coupling_size_MHz": 0.2, "highest_NQR_line_MHz": 0.154}, "N1": {"Vzz_1e21_V_per_m2": -9.3, "asymmetry": 0.1, "isotope": "14N", "quadrupole_coupling_size_MHz": 4.6, "highest_NQR_line_MHz": 3.57}, "N2": {"Vzz_1e21_V_per_m2": -8.16, "asymmetry": 0.14, "isotope": "14N", "quadrupole_coupling_size_MHz": 4.03, "highest_NQR_line_MHz": 3.16}, "S": {"Vzz_1e21_V_per_m2": -22.3, "asymmetry": 0.85, "isotope": "33S", "quadrupole_coupling_size_MHz": 37.4, "highest_NQR_line_MHz": 20.8}, "Cl": {"Vzz_1e21_V_per_m2": 34.1, "asymmetry": 0.14, "Vzz_axis": "towards a neighbouring C", "isotope": "35Cl", "quadrupole_coupling_size_MHz": 67.4, "highest_NQR_line_MHz": 33.8}}}, "structure": {"cell": {"a": 7.434, "b": 8.7, "c": 11.477, "alpha": 91.28, "beta": 102.82, "gamma": 99.39}, "sites": [["C", "2i", 0.0024, 0.0816, 0.1537], ["C", "2i", 0.0472, 0.6865, 0.7459], ["C", "2i", 0.0721, 0.2155, 0.2293], ["C", "2i", 0.0778, 0.6767, 0.087], ["C", "2i", 0.0809, 0.7399, 0.3269], ["C", "2i", 0.0877, 0.3308, 0.8748], ["C", "2i", 0.0884, 0.3002, 0.7558], ["C", "2i", 0.1881, 0.9532, 0.8988], ["C", "2i", 0.2372, 0.7216, 0.7996], ["C", "2i", 0.2463, 0.7186, 0.1704], ["C", "2i", 0.2503, 0.7508, 0.2911], ["C", "2i", 0.2553, 0.0558, 0.573], ["C", "2i", 0.3074, 0.8542, 0.8765], ["C", "2i", 0.3524, 0.2061, 0.431], ["C", "2i", 0.3466, 0.6158, 0.5246], ["C", "2i", 0.4265, 0.0962, 0.6538], ["C", "2i", 0.4313, 0.7982, 0.3767], ["C", "2i", 0.4714, 0.7386, 0.4906], ["H", "2i", -0.008, 0.584, 0.6854], ["H", "2i", 0.075, 0.6505, -0.0061], ["H", "2i", 0.0793, 0.7648, 0.4196], ["H", "2i", 0.0963, 0.0053, 0.1364], ["H", "2i", 0.1409, 0.9776, 0.5969], ["H", "2i", 0.2189, 0.3092, 0.7274], ["H", "2i", 0.2422, 0.0575, 0.9576], ["H", "2i", 0.3295, 0.6446, 0.7814], ["H", "2i", 0.3764, 0.7228, 0.1415], ["H", "2i", 0.4558, 0.8799, 0.9184], ["H", "2i", 0.4499, 0.045, 0.7396], ["N", "2i", 0.2185, 0.1075, 0.4627], ["N", "2i", 0.2509, 0.5114, 0.553], ["S", "2i", 0.3167, 0.2719, 0.2851], ["Cl", "2i", 0.3004, 0.3809, 0.9783]], "relaxed_in": "r²SCAN+rVV10", "starting_structure": "a measured one from the Crystallography Open Database"}, "ground_state": {"method": "r²SCAN+rVV10", "program": "dft", "energy_above_hull_meV_per_atom": 284, "magnetic_order": "none"}, "notes_on_the_results": {"notes": ["By Löwdin's projections, Cl's p orbital along the axis of Vzz holds 1.28 electrons, and the two across it 1.93 each on average. These counts move charge from anions to cations, so they compare only between sites with like neighbours, and to about 0.03 electron. In our tests such counts followed large changes of a gradient, but not always those of about 10%.", "Where the asymmetry is near 1, Vzz's sign and axis say little.", "The remaining notes are on the crystal's structure and ground state.", "Its volume ends 6% smaller than in the measured structure from which it began. The calculation leaves out thermal and zero-point expansion."]}, "run_times": {"this_property": ["r²SCAN+rVV10 single point with electric field gradients (66 atoms, 60 k-points): 21 s on 16 vCPUs (AMD EPYC).", "r²SCAN+rVV10 single point (66 atoms, 60 k-points): 53 s on 16 vCPUs (AMD EPYC).", "Together these used 20 vCPU-minutes."]}}